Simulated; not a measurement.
{"formula": "WRu3", "space_group": "Pm-3m", "property": "orbital make-up of the electronic states", "method": {"name": "r²SCAN, with Löwdin's projections of the states", "program": "our DFT code", "known_error": "In our tests on 61 crystals, our DFT code and VASP agreed within 0.05 eV on a centre and 1 point on a share nine times in ten, but another choice of orbitals often changes a share by 10 to 60% of itself, and typically moves a centre by 0.1 eV, or by 0.3 for an early metal's d and 0.7 for a metal's p."}, "notes": ["Our DFT code projects the states on free atoms' orbitals, made orthogonal by Löwdin's method, and our own script averages over energy, so counts and shares are approximate.", "A shell's centre is the mean energy of the middle 80% of its filled states, over all its element's atoms, and its marks are the means around their 10% and 90% points. Its count includes its share of the bonds, so a formally empty shell has one too.", "Energies are from the Fermi level, and states are counted down to −12 eV, or −17 for W 5d. A shell may have gaps between its marks, so its centre is a mean and needn't be a level. Weight in a distant band can pull a mark far out, and the centre too.", "Densities of states are of both spins, and are converged to about 5%, except beside narrow peaks and in dips. Those at the Fermi level are averaged over about 0.1 eV, so beside a steep edge they take in its tail.", "The rest of the states lies in shells that aren't named, such as most elements' outer s, or in no orbital, as between the atoms. Most metals' empty p shells aren't projected on, so their neighbours' counts and shares take in part of that weight.", "These states are calculated without spin–orbit coupling, which would split W 5d."], "caution": "The crystal's structure or ground state is in some doubt; see the notes after the results.", "structure": {"cell": {"a": 3.833}, "sites": [["W", "1a", 0, 0, 0], ["Ru", "3c", 0, 0.5, 0.5]], "relaxed_in": "r²SCAN", "starting_structure": "a calculated one from the Alexandria database"}, "values": {"filled_shells": {"W 5d": {"electrons_per_atom": 4.7, "centre_eV": -3.21, "lower_mark_eV": -5.5, "upper_mark_eV": -0.9}, "Ru 4d": {"electrons_per_atom": 7.2, "centre_eV": -2.92, "lower_mark_eV": -5.4, "upper_mark_eV": -0.6}}, "states_at_the_fermi_level_per_eV_per_atom": 0.86, "mean_states_per_eV_per_atom_in_ranges_from_the_fermi_level": {"−1.5 to 0 eV": 1.1, "−0.3 to 0 eV": 0.91, "0 to 0.3 eV": 0.75, "0 to 1.5 eV": 0.69}, "shares_at_the_fermi_level_percent": {"Ru 4d": 78, "W 5d": 12, "the rest": 10}, "states_at_the_fermi_level_per_eV_per_atom_of_its_element": {"W 5d": 0.4, "Ru 4d": 0.89}}, "ground_state": {"method": "r²SCAN", "program": "our DFT code", "energy_above_hull_meV_per_atom": 38, "magnetic_order": "none"}, "notes_on_the_results": {"notes": ["Within 1.5 eV of the Fermi level the density of states, per eV and atom and averaged over about 0.1 eV, is highest (1.29) at −0.45 eV. Within 1.5 eV of the Fermi level it is lowest (0.45) at +0.85 eV.", "The remaining notes are on the crystal's structure and ground state.", "The crystal lies 38 meV per atom above another structure of this formula, one from the Materials Project in space group P6_3/mmc."]}, "run_times": {"this_property": ["Our DFT code, r²SCAN single point with density of states (4 atoms, 9×9×9 k-mesh, 17×17×17 k-mesh for the density of states): 10 s on 4 vCPUs (AMD EPYC)."]}}